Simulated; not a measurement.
{"formula": "La5Zn5Ga2", "space_group": "C2/m", "property": "optical response and colour of a metal", "method": {"name": "r²SCAN", "program": "dft", "known_error": "In our tests on 21 metals, its reflectance near 633 nm missed the measured one by 4 percentage points in the median, but by 19 to 28 in copper, TiN and AuAl₂, and in an earlier test by 38 in VN."}, "notes": ["The spectrum is that of independent particles, without local fields or spin–orbit coupling. The free electrons' damping isn't calculated, but taken as 0.1 eV. The transitions between bands are smeared by 0.1 eV, and their lifetimes, which would smooth peaks and dips, are left out.", "A reflectance is a flat surface's at normal incidence, and the colour is that of its mirror reflection in daylight. They and ε are means over polarisations. The film is free-standing and has that mean ε, and the sunlight is AM1.5G. The sphere is far smaller than the wavelength, and a value for a range is a mean over photon energy.", "r²SCAN misplaces the f levels of La, so the transitions from or to them are unreliable.", "The lowest plasmon is taken as the first energy at which ε₁ rises through zero with an ε₂ under 2, or under 5 if that zero is sharp. The strongest peak of energy loss can lie far higher. Over 8 eV ε₁ often grazes zero, so the plasmon can be many eV wide, and another zero could have counted. Its energy hasn't been tested against measurement."], "values": {"unscreened_plasma_energy_of_free_electrons_eV": 2.16, "least_unscreened_plasma_energy_over_polarisations_eV": 1.92, "polarisation_of_plasmon_and_onset": "in the direction in which the crystal conducts best", "lowest_plasmon_eV": 12.03, "interband_onset_eV": null, "reflectance_percent": {"450 nm": 53, "550 nm": 57, "633 nm": 58, "650 nm": 57}, "permittivity_at_633_nm": {"ε1": -3.5, "ε2": 20}, "interband_ε2": {"0.5 eV": 88, "0.75 eV": 51, "1 eV": 32, "1.25 eV": 27, "1.5 eV": 22, "2 eV": 20, "3 eV": 8.5, "5 eV": 8.4}, "plasmonic_quality_−ε1/ε2_at_633_nm": 0.17, "colour_CIELAB": {"L*": 80, "a*": 0, "b*": 4, "C*": 4}, "sunlight_absorbed_by_an_opaque_piece_percent": 41, "daylight_through_a_10_nm_film_percent": 27, "width_of_hyperbolic_range_eV": 0.0, "absorption_of_a_small_sphere_in_water_um2_per_um3": {"400 to 700 nm": 22, "700 to 1350 nm": 5.8}, "mean_interband_ε2_from_800_to_2500_nm": 39}, "structure": {"cell": {"a": 15.863, "b": 4.33, "c": 11.576, "beta": 129.5}, "sites": [["La", "2a", 0, 0, 0], ["La", "4i", 0.301, 0, 0.397], ["La", "4i", 0.3799, 0, 0.1943], ["Zn", "2c", 0, 0, 0.5], ["Zn", "4i", 0.0766, 0, 0.3504], ["Zn", "4i", 0.2986, 0, 0.8617], ["Ga", "4i", 0.3959, 0, 0.7395]], "relaxed_in": "r²SCAN", "starting_structure": "a calculated one from the Alexandria database"}, "ground_state": {"method": "r²SCAN", "program": "dft", "energy_above_hull_meV_per_atom": 94, "magnetic_order": "none"}, "notes_on_the_results": {"notes": ["The free electrons' plasma energy is 2.16 eV (2.5 along b, 2.0 nearly perpendicular to the ab plane and 1.9 at 4° from a). The plasmon is given for light polarised in the direction in which the crystal conducts best. That polarisation's ε₁ first rises through zero at 3.60 eV, but with an ε₂ of 5.2 that is too damped to count as a plasmon. The lowest zero that is sharp, or has little loss, is the plasmon at 12.03 eV.", "Up to 8 eV, the mean ε₂ of the transitions between bands has a local peak of 8.6 at 4.8 eV. For light polarised in the direction in which the crystal conducts best, the ε₂ of the transitions between bands is already over 1 at 0.3 eV, the lowest energy that is looked at, so no onset is given. A clear window, in which it stays under 1 just above the plasmon, is looked for only where the plasmon lies under 5 eV.", "The absorption of a small sphere of it in water has no strong, clear peak between 0.5 and 5 eV, but rises to 60 μm² per μm³ by 5 eV. The sphere's plasmon needs ε₁ near −3.5 and a small ε₂.", "From 3.35 eV to 4.98 eV, ε₁ is negative for one polarisation and positive for another, and that is the widest of several such stretches. But to count as hyperbolic it has to be larger in size than ε₂ in both, and no such range is 0.05 eV wide. Within that stretch it comes nearest at 4.54 eV, where ε is −2.5 + 8.3i at 3° from c and 2.4 + 7.9i along b."]}, "run_times": {"this_property": ["r²SCAN single point with independent-particle optics (12 atoms, 225 k-points, 217 bands, k·p interpolation between the k-points): 79 s on 16 vCPUs (Intel Xeon)."]}}